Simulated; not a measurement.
{"formula": "K2CuPdF6", "space_group": "I4/mmm", "property": "magnetic ground state among collinear orders", "method": {"name": "r²SCAN+U (U = 3 eV on Cu)", "program": "dft", "known_error": "It can choose the wrong order, or give one to a crystal that really has none, and on three antiferromagnets of divalent Cu in our tests, r²SCAN with a U made the strongest coupling 1.3 to 1.9 times the measured one. Its competing phases and elements may have used any of our builds. Put on one zero, their energies agreed within 0.13 meV per atom in nine of ten, but about one magnetic run in fifty ended in another state."}, "notes": ["The moments are spins alone, and a site's is that within a sphere whose radius is about 0.4 of its atom's shortest bond.", "A label such as F1 counts that element's sites, in the structure's order.", "Where Cu is beyond divalent, the gap and the moments can be false: r²SCAN with a U gave both to LaCuO₃, whose films are paramagnetic metals (Wang et al., arXiv:2504.07369, 2025).", "With a U, an order of the d orbitals can distort a crystal far more than it really does."], "caution": "Some of these results are doubtful; see the notes after them.", "structure": {"cell": {"a": 5.76, "c": 8.658}, "sites": [["K", "4d", 0, 0.5, 0.25], ["Cu", "2a", 0, 0, 0], ["Pd", "2b", 0, 0, 0.5], ["F", "4e", 0, 0, 0.2545], ["F", "8h", 0.2357, 0.2357, 0]], "relaxed_in": "r²SCAN+U (U = 3 eV on Cu)", "starting_structure": "a calculated one from the Open Quantum Materials Database"}, "values": {"magnetic_order": "antiferromagnetic", "kind_of_order_is_decided_in_this_method": true, "net_moment_μB_per_formula_unit": 0.0, "site_moments_μB": {"Cu": [0.74, -0.74], "Pd": [1.32, -1.32], "F1": [0.07, -0.07]}, "list_of_orders": [{"order": "the ground state's order (spins opposed in all of the Cu–Pd pairs at 4.07 Å and none at 4.33 Å)", "energy_meV_per_magnetic_atom": -14.5}, {"order": "Cu opposed to Pd (spins opposed in all of the Cu–Pd pairs at 4.07 Å and all at 4.33 Å)", "energy_meV_per_magnetic_atom": 0}, {"order": "spins opposed in half of the Cu–Pd pairs at 4.07 Å and all at 4.33 Å", "energy_meV_per_magnetic_atom": 58}, {"order": "spins opposed in half of the Cu–Pd pairs at 4.07 Å and none at 4.33 Å", "energy_meV_per_magnetic_atom": 59}]}, "ground_state": {"method": "r²SCAN+U", "program": "dft", "energy_above_hull_meV_per_atom": 12}, "notes_on_the_results": {"notes": ["By their coarse meshes of k-points, the list's energies can be several meV off.", "The crystal's relaxation began in space group Fm-3m with 10 atoms in the primitive cell, and didn't keep that symmetry.", "Spins are opposed in all of the Cu–Pd pairs at 4.07 Å and in none at 4.33 Å. The spins form alternating (100) layers, 2.9 Å apart. In the usual cubic axes of the undistorted crystal, they are (110) layers. The pairs that F bridges at over 140° are Cu–F–Pd at 4.07 Å (180°), all opposed; and Cu–F–Pd at 4.33 Å (180°), all parallel.", "This is the lowest state found from eight collinear starts. The list's distances and energies, per Cu or Pd atom, are from rougher runs with fewer k-points, on the structure relaxed from parallel spins. With the full k-points, and relaxed only where that promised a gain, this state lies 14.4 meV per Cu or Pd atom below the state that parallel spins led to. Relaxing this order promised next to no gain, so its structure is the one to which the parallel start relaxed. Some spins of a parallel start turned over by themselves, so there is no relaxed parallel state to compare with. The list leaves out further states, from +60 up.", "The electrons with a U may settle in several states, and this is the lowest that a search found in this cell. The orbitals with a U have less symmetry than the starting structure, and the atoms were free to follow. A run that starts from free atoms' orbitals, with high parallel spins, ends instead in a metal. That lies 17 meV per atom above the lowest state that a search of the orbitals finds, with both on a starting guess that a learned potential had relaxed and DFT hadn't.", "The crystal has moments on Pd, which has no U, and in our tests on such compounds the gap in r²SCAN+U was typically a third of HSE06's."]}}